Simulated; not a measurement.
{"formula": "RbSn2Cl5", "space_group": "I4/mcm", "property": "lattice thermal conductivity", "of": {"temperature_K": 300}, "method": {"name": "harmonic phonons by finite displacements in r²SCAN+rVV10", "program": "Our DFT code for the forces and phonopy 4.13 for the interpolation, with our own scripts for the force constants and sums", "known_error": "In our tests of r²SCAN, 11 of 136 crystals with a measured structure had an imaginary mode, and in 7 crystals whose lowest mode was at 20i to 73i cm⁻¹, VASP's lay within 9 cm⁻¹ of it."}, "notes": ["Wavevectors q are in the reciprocal axes of the conventional cell.", "The values leave out spin–orbit coupling.", "The remaining notes are on the crystal's structure and ground state.", "The gap of a halide in r²SCAN+rVV10 is typically 25 to 35% too narrow, by our tests."], "structure": {"cell": {"a": 7.99, "c": 14.056}, "sites": [["Rb", "4a", 0, 0, 0.25], ["Sn", "8h", 0.1751, 0.6751, 0], ["Cl", "4c", 0, 0, 0], ["Cl", "16l", 0.1669, 0.6669, 0.3665]], "relaxed_in": "r²SCAN+rVV10", "starting_structure": "a calculated one from the Materials Cloud three-dimensional crystals database, as copied in the data set Massive Atomic Diversity"}, "values": {"conductivity_W_per_m_K": null}, "ground_state": {"method": "r²SCAN+rVV10", "program": "our DFT code", "energy_above_hull_meV_per_atom": 0, "magnetic_order": "none"}, "notes_on_the_results": {"notes": ["No conductivity was calculated, since the Boltzmann equation needs every phonon to be real.", "There are imaginary modes at 3 of the 4 wavevectors that were calculated. The lowest calculated mode is 19i cm⁻¹ at q = (1/2, 1/2, 0). It has 90% of its kinetic energy on Sn, and moves the atoms mostly perpendicular to c. Sn moves furthest. So the crystal would probably distort at 0 K, unless zero-point motion prevents it. Heat can make such a structure stable, which harmonic phonons can't show."]}, "run_times": {"this_property": ["Our DFT code, r²SCAN+rVV10 single point (16 atoms, 4×4×4 k-mesh): 20 s on 4 vCPUs (AMD EPYC).", "Our DFT code, r²SCAN+rVV10 single point, 35 runs: from 11 s (16 atoms, 4×4×4 k-mesh) to 37 s (32 atoms, 32 k-points) on 16 vCPUs (AMD EPYC), summing to 14 min.", "Our DFT code, r²SCAN DFPT permittivity and Born charges with their ground state (16 atoms, 3×3×3 k-mesh, further k-points of its own for the field's response): 33 s on 16 vCPUs (AMD EPYC).", "phonopy, phonon spectrum and thermal properties from given force constants (16 atoms): 3 s on 4 vCPUs (AMD EPYC).", "phonopy, phonon density of states from given force constants (16 atoms): 2 s on 4 vCPUs (AMD EPYC).", "Together these used 3.9 vCPU-hours."]}}